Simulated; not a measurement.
{"formula": "La4SbP2", "space_group": "Cmcm", "property": "phonon-limited electrical resistivity", "method": {"name": "An attempt at harmonic phonons and their coupling to the electrons by linear response in r²SCAN, without spin–orbit coupling, and then at the Boltzmann equation, whose result our own script scales to the converged plasma energy", "program": "dft", "known_error": "In our tests it gave 0.35 to 1.6 times the measured resistivities of 37 compounds, and typically 0.85 times."}, "notes": ["Sb and P are ordered here on sites with like surroundings, over which a real sample may mix them at random. The resistivity is the ordered model's. Scattering by disorder is left out, and can far outweigh the phonons', so the disordered alloy's may be many times higher.", "The second relaxation and the linear response have no dispersion forces.", "The remaining notes are on the crystal's structure and ground state.", "r²SCAN+rVV10 can give a metal moments that are too large, or that the real one lacks, and can choose the wrong order."], "caution": "Some of these results are doubtful; see the notes after them.", "structure": {"cell": {"a": 4.339, "b": 13.986, "c": 14.339}, "sites": [["La", "4a", 0, 0, 0], ["La", "4c", 0, 0.4384, 0.25], ["La", "8f", 0, 0.2677, 0.6167], ["Sb", "4c", 0, 0.1069, 0.25], ["P", "8f", 0, 0.3644, 0.0605]], "relaxed_in": "r²SCAN+rVV10", "starting_structure": "a calculated one from the Alexandria database"}, "values": {"resistivity_300K_microohm_cm": null}, "ground_state": {"method": "r²SCAN+rVV10", "program": "dft", "energy_above_hull_meV_per_atom": 28, "magnetic_order": "ferromagnetic", "kind_of_order_is_decided_in_this_method": false}, "notes_on_the_results": {"notes": ["No value is given. The ground state has moments, which a run in PBEsol didn't keep, and this calculation is of the crystal without them.", "The run's numbers follow all the same. They may be far off.", "The DFT code relaxed the crystal again in r²SCAN, where its volume is 0.6% larger. Linear response gave its harmonic phonons and their coupling to the electrons, on a mesh that stands for a supercell 13 Å wide. The electrons' smearing of 0.4 eV, with which the phonons were calculated, can hide a weak charge-density wave. For the sums over the Fermi surface, the phonons and their coupling were interpolated onto a much denser mesh.", "By the Boltzmann equation, phonons give a perfect crystal 123 μΩ cm at 300 K, as the inverse of its mean conductivity. It is 101 along a, 93.1 along b and 265 along c.", "Carriers, in r²SCAN: a plasma energy of 1.79 eV, 0.68 states per eV per atom at the Fermi level, and a root mean square speed of 0.24 × 10⁶ m/s. The plasma energy is a root mean square over directions. It is 1.99 along a, 2.07 along b and 1.18 along c.", "Scattering: λ = 0.30, and λ_tr = 0.32 with each collision counted by how much it turns the current. Half of λ_tr comes from phonons under 11.9 meV. The lifetime, by Drude's formula, is 12.4 fs.", "In μΩ cm, the resistivity is 1207 λ_tr over the square of the plasma energy in eV, times 0.97 for how fully 300 K excites the phonons, and times 1.06 for the rest: the current favours the states that scatter least, and the bands change within kT of the Fermi level. With only the temperature and the phonons' excitation changed, as in Ziman's formula, it rises by 0.352% per K at 300 K, and falls to 23.3 μΩ cm at 77 K, where that formula errs high. Half of the resistivity at 77 K comes from phonons under 10.7 meV.", "The mean free path, weighted by the current, is 3.55 nm. A square wire 8 nm wide along b, the best of three directions at right angles, would have 124 μΩ cm, if its walls scatter every electron diffusely. Wires in other directions may differ: in our two tests on cubic metals, they gave up to 7% more in NiAl, and about twice as much in ReO₃.", "By Drude's formula, the resistivity is scaled from the plasma energy on the Fermi surface's mesh to the converged one. The mean free path isn't scaled, and its change with the mesh isn't given. With an eighth of the points on the mesh for the Fermi surface, the resistivity comes out 1% lower, and the wire's differs by 1%. The density of states on the mesh for the Fermi surface is 3% below the converged one, so λ is probably about as much too low. The figure that is given for the states at the Fermi level is the converged one, and not the mesh's. The phonons' own mesh wasn't refined. The phonons were calculated directly at none of the wavevectors that would double the primitive cell, so an instability there could be missed.", "The remaining notes are on the crystal's structure and ground state.", "The magnetic order is undecided, since a rougher run with opposed spins, which are slight within the atomic spheres, ended near or below parallel spins and wasn't followed up."]}, "run_times": {"this_property": ["r²SCAN single point (14 atoms, 24 k-points): 18 s on 4 vCPUs (Intel Xeon).", "r²SCAN single point (14 atoms, 216 k-points): 18 s on 16 vCPUs (Intel Xeon).", "r²SCAN relaxation (14 atoms, 96 k-points, 5 steps): 34 s on 16 vCPUs (Intel Xeon).", "r²SCAN DFPT electron–phonon coupling with its ground state, Boltzmann resistivity and Eliashberg equations (14 atoms, 135 k-points, 5-point q-mesh, 2,560-point fine k- and q-mesh): 2.0 h on 60 vCPUs (Intel Xeon).", "Together these used 119 vCPU-hours."]}}